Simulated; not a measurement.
{"material": "amorphous La₇₃Sr₂₇ oxide", "family": "amorphous high-κ oxides", "design": {"base": "La", "second": "Sr", "second_percent": 27, "third": null, "third_percent": 0, "fourth": null, "fourth_percent": 0, "nitrogen": 0}, "nominal_atomic_percent": {"La": 30.87, "O": 57.72, "Sr": 11.42}, "method": "The learned potential PET-MAD-S 1.6 cooled 6 melts of about 97 atoms (starting temperature 3800 to 4200 K) at 83 to 91 K/ps, with its pressure corrected to DFT's, to 45% of their starting temperature, and then to 300 K in a few ps. r²SCAN+rVV10 then relaxed each glass's atoms and volume at 0 K. Springs kept the hot anions from pairing. So fast a quench leaves more disorder than a real glass has, and the composition may really crystallise or unmix. VASP then calculated the cells in r²SCAN+rVV10 at one k-point, without spin. A cell counts as relaxed if no force is over 0.15 eV/Å. A learned potential proposes how the ions follow a strain or a field, and directions in which it slides are pinned. That can leave one cell's modulus a fifth too high. The moduli are Voigt's averages, an upper bound. Neighbours are counted within 1.32 times the cation's usual distance to its three nearest anions, and their means are over the cations. The mean bond length averages each kind of bond's median. The formation energy is from the elements' crystals and molecules, whose runs had their own cutoff and k-meshes, with no correction. The electrons' responses are plain r²SCAN's. The spectrum is of independent electrons on a finer mesh, with the empty bands raised by HSE06's shift. Tauc's line is fitted where α is 30,000 to 200,000 per cm, and no gap is given where it ends well below the cells' lowest transitions. The index is at 633 nm, from ε∞ in a finite field, with that spectrum's dispersion.", "check_against_measurements": {"summary": "Against measurements on dense films and bulk glasses of oxides and oxynitrides, this method's mean error, and its root-mean-square error in a change, were: density 1% low and 5% (45 cases); Young's modulus 18% low and 21% (29 cases); index 1% high and 3% (34 cases); dielectric constant κ 3% low and 37% (76 cases); Tauc gap 13% low and 23% (31 cases, and 1 with no value). Over amorphous materials of all sorts, they were 1% high and 2% for 50 bond lengths, and 1% high and 13% for 53 coordination numbers. No formation energy or thermal conductivity was compared.", "properties": {"density": {"bar": "met", "least_change_taken_as_resolved": "12%"}, "Young's modulus": {"bar": "missed, with an error in a change of 21% (23% among films), against a bar of 11% and 64% for predicting no change", "least_change_taken_as_resolved": "26%"}, "refractive index": {"bar": "missed, with an error in a change of 4.1% among films, against a bar of 3.5% and 19% for predicting no change", "least_change_taken_as_resolved": "7%"}, "dielectric constant κ": {"bar": "missed, with an error in a change of 37% (45% among films), against a bar of 15% and 90% for predicting no change", "least_change_taken_as_resolved": "57%"}, "Tauc gap": {"bar": "missed, with an error in a change of 23%, against a bar of 9% and 39% for predicting no change", "least_change_taken_as_resolved": "26%"}, "mean bond length": {"bar": "missed, with an error in a change of 2.7% among films, against a bar of 2% and 22% for predicting no change", "least_change_taken_as_resolved": "4%"}, "mean coordination number": {"bar": "missed, with an error in a change of 13% (15% among films), against a bar of 10% and 69% for predicting no change", "least_change_taken_as_resolved": "17%"}}}, "known_limit": "In the comparison with measurements, five of nine films with much La or Zr had a calculated κ of 1.6 to 1.8 times the measured one, though two of LaLuO₃ had a third too little. So a rise in κ that comes from adding either may not be real.", "density_g_per_cm3": {"mean": 5.682, "standard_error": 0.032, "cells": 6}, "youngs_modulus_gpa": {"mean": 64.065, "standard_error": 2.646, "cells": 6}, "refractive_index": {"mean": 2.014, "standard_error": 0.004, "cells": 4}, "static_dielectric_constant": {"mean": 22.451, "standard_error": 0.873, "cells": 4}, "tauc_gap_ev": {"mean": 4.592, "standard_error": 0.063, "cells": 4}, "mean_coordination": {"mean": 5.915, "standard_error": 0.042, "cells": 6}, "mean_bond_length_angstrom": {"mean": 2.457, "standard_error": 0.004, "cells": 6}, "formation_energy_ev_per_atom": {"mean": -3.445, "standard_error": 0.007, "cells": 6}, "reuss_lower_bound_on_youngs_modulus_gpa": 53.608, "neighbours": {"La": {"O": {"number": 5.972, "median_distance_angstrom": 2.433}}, "O": {"La": {"number": 3.19, "median_distance_angstrom": 2.433}, "Sr": {"number": 1.145, "median_distance_angstrom": 2.523}}, "Sr": {"O": {"number": 5.761, "median_distance_angstrom": 2.523}}}, "spectrum": {"note": "Near and below the gap it includes the defect states that so fast a quench leaves.", "photon_energy_ev": [3.6, 4.1, 4.6, 5.1, 5.6, 6.1, 6.6, 7.1, 7.6], "epsilon_2": [0.0, 0.017, 0.09, 0.307, 0.909, 2.004, 3.412, 4.893, 5.003]}, "notes_on_the_results": {"remarks": ["HSE06's highest filled and lowest empty levels at Γ, which may be a defect's, lie 4.35, 3.71, 4.32, 4.31 eV apart in the cells. It puts the six levels on each side of the gap 1.05 eV further apart, on average, than r²SCAN does.", "Tauc's line is fitted to the cells' mean r²SCAN spectrum of independent electrons, raised by that much, where α is 30,000 to 200,000 cm⁻¹. α first reaches 10,000 cm⁻¹ at 4.65 eV and 100,000 cm⁻¹ at 5.60 eV.", "The cells' own indices are 2.007, 2.023, 2.010, 2.015, and those cells' mean density is 5.652 g/cm³."]}, "run_times": ["melt and quench on the learned potential PET-MAD-S 1.6 (with VASP's single points, to correct its pressure), 6 runs (97 to 99 atoms): 5,028 to 6,441 s each on 4 vCPUs (AMD EPYC, Intel Xeon).", "r²SCAN+rVV10 relaxation in VASP, 6 runs (97 to 99 atoms): 794 to 2,206 s each on 16 vCPUs (AMD EPYC, Intel Xeon).", "r²SCAN response to a field in VASP, 4 runs (97 atoms): 3,451 to 4,556 s each on 16 vCPUs (AMD EPYC).", "r²SCAN response to a field in VASP (again, by damped steps, as the Born charges had missed their sum rule) (97 atoms): 3,034 s on 16 vCPUs (AMD EPYC).", "r²SCAN+rVV10 force constants in VASP, 4 runs (97 atoms): 781 to 1,081 s each on 16 vCPUs (AMD EPYC).", "r²SCAN+rVV10 elastic constants in VASP, 6 runs (97 to 99 atoms): 1,449 to 4,034 s each on 16 vCPUs (AMD EPYC, Intel Xeon).", "HSE06 levels in VASP, 4 runs (97 atoms): 398 to 603 s each on 16 vCPUs (AMD EPYC, Intel Xeon).", "r²SCAN optical spectrum in VASP, 4 runs (97 atoms): 1,466 to 1,970 s each on 16 vCPUs (AMD EPYC, Intel Xeon)."]}